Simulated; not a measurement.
{"formula": "Ca3Fe3(AsO4)4", "space_group": "P2_1/c", "property": "refractive index and optical absorption", "method": {"name": "r²SCAN+U by independent particles, moved to HSE06's gap, without excitons, local fields, phonons or spin–orbit coupling", "program": "dft", "known_error": "We have no test on magnets, and in our tests on 54 other crystals with direct gaps over 1.2 eV, it missed the refractive index measured below the gap by 3% on average."}, "notes": ["In a magnet one shift for all transitions is crude, and those within an ion's own shell, which colour many such crystals, are missing.", "The onsets share the error of HSE06's gap. In our tests on 44 magnetic insulators of 3d metals, HSE06 missed the measured gap, mostly an edge of absorption, by 0.7 eV on average, and was usually too wide.", "The remaining notes are on the crystal's structure and ground state.", "In our tests on oxides, the gap in r²SCAN with a U missed measured ones by 0.5 eV on average, and was about as often too wide as too narrow.", "r²SCAN+U can choose the wrong magnetic order, or give one to a crystal that really has none."], "caution": "Some of these results are doubtful; see the notes after them.", "structure": {"cell": {"a": 9.051, "b": 5.088, "c": 17.226, "beta": 116.22}, "sites": [["Ca", "2a", 0, 0, 0], ["Ca", "4e", 0.3074, 0.0385, 0.2687], ["Fe", "2d", 0.5, 0, 0.5], ["Fe", "4e", 0.2018, 0.539, 0.3792], ["As", "4e", 0.0416, 0.5204, 0.1572], ["As", "4e", 0.4384, 0.5128, 0.5989], ["O", "4e", 0.0289, 0.6475, 0.6413], ["O", "4e", 0.0941, 0.1394, 0.5894], ["O", "4e", 0.1432, 0.581, 0.8484], ["O", "4e", 0.1917, 0.038, 0.7585], ["O", "4e", 0.2584, 0.5464, 0.5107], ["O", "4e", 0.4174, 0.201, 0.9164], ["O", "4e", 0.436, 0.6218, 0.6891], ["O", "4e", 0.4848, 0.7042, 0.8942]], "relaxed_in": "r²SCAN+U (U = 2.5 eV on Fe)", "starting_structure": "a calculated one from the Materials Project"}, "values": {"refractive_index_at_long_wavelengths": 1.77, "electronic_permittivity": 3.14, "refractive_index_at_589_nm": 1.8, "refractive_index_at_589_nm_by_polarisation": {"at 13° from a": 1.79, "along b": 1.8, "at 13° from c": 1.81}, "birefringence_at_long_wavelengths": 0.02, "birefringence_at_589_nm": 0.022, "abbe_number": 38, "onset_of_direct_absorption_at_1_per_μm_eV": 3.99, "onset_above_band_gap_eV": 0.93, "onset_of_direct_absorption_at_10_per_μm_eV": 5.75, "direct_absorption_at_589_nm_per_μm": 0, "efficiency_of_an_ideal_solar_cell_0.5_μm_thick_by_direct_absorption_percent": 0.2}, "ground_state": {"method": "r²SCAN+U", "program": "dft", "energy_above_hull_meV_per_atom": 27, "magnetic_order": "antiferromagnetic"}, "notes_on_the_results": {"notes": ["Every transition is moved up by 0.61 eV, which makes the least direct gap 3.06 eV, as in HSE06. That is also its band gap.", "The transition across r²SCAN+U's least direct gap is forbidden or nearly so: its Kane energy 2|p|²/m is under 0.01 eV. The first transition at that point whose mean Kane energy is 1 eV or more lies 2.52 eV higher.", "Direct absorption that is under 1 per μm, but can still matter in a thick piece, begins at the least direct gap of 3.06 eV.", "Some polarisation reaches 1 per μm at 3.95 eV, but from 4.09 to 4.29 eV none does, and only at 4.83 eV do they all. The first polarisation lies at 57° from a and the last at 31° from a, 88° apart. In between, the strongest absorption falls back to 0.44 per μm, at 4.14 eV.", "Sunlight (AM1.5G) offers 1.5 mA/cm² above the band gap of 3.06 eV, of which a film 500 nm thick on a mirror, with no reflection at its front, absorbs 0.1. With only the radiative loss of a perfect absorber with that gap, a film's efficiency would be 0.2%.", "A weaker band lies below the main absorption, and the onset at 1 per μm may be either's."]}, "run_times": {"this_property": ["HSE06 single point with band energies (104 atoms, 4 k-points, bands at 1 k-point, spin-polarised): 5.0 min on 32 vCPUs (AMD EPYC).", "r²SCAN+U single point with independent-particle optics (104 atoms, 36 k-points, 18-point k-mesh for the optics, 892 bands, k·p interpolation between the k-points, spin-polarised): 23 min on 16 vCPUs (Intel Xeon).", "r²SCAN+U single point with independent-particle optics (104 atoms, 36 k-points, 1 k-point for the optics, 265 empty bands, spin-polarised): 45 min on 32 vCPUs (Intel Xeon).", "Together these used 33 vCPU-hours."]}}